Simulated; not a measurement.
{"formula": "Pt3USe8", "space_group": "C2/m", "property": "a calculation that gave no result", "of": {"calculation": "relaxation and ground state"}, "method": {"name": "r²SCAN+rVV10", "program": "dft"}, "structure": {"left_out_as_possibly_compressed": true, "relaxed_in": null, "starting_structure": "a calculated one from the Alexandria database"}, "notes_on_the_results": {"notes": ["The electrons settled in another state when the bands were calculated."]}, "run_times": {"relaxation_and_ground_state": ["The learned potential PET-OMat, first guess at the structure, which DFT may not use (12 atoms): 10 s on 4 vCPUs (AMD EPYC).", "r²SCAN+rVV10 single point, 2 runs (12 atoms, spin-polarised): 49 s (30 k-points) and 66 s (3×3×3 k-mesh) on 4 vCPUs (Intel Xeon).", "r²SCAN+rVV10 single point, 13 runs (light settings): from 7 s (12 atoms, 120 k-points, spin-polarised) to 2.2 min (24 atoms, 64 k-points, spin-polarised) on 16 vCPUs, summing to 8.2 min.", "r²SCAN+rVV10 relaxation, 10 runs: from 49 s (12 atoms, 60 k-points, spin-polarised, 4 steps) to 28 min (24 atoms, 75 k-points, spin-polarised, 17 steps) on 16 vCPUs, summing to 99 min.", "r²SCAN+rVV10 relaxation, 2 runs (24 atoms, spin-polarised): 19 min (150 k-points, 2 steps) and 2.4 h (72 k-points, 16 steps) on 32 vCPUs (Intel Xeon).", "r²SCAN+rVV10 single point (24 atoms, 150 k-points, spin-polarised): 19 min on 32 vCPUs (Intel Xeon).", "r²SCAN+rVV10 single point with band energies, 3 runs (24 atoms, 150 k-points, bands at 238 k-points, spin-polarised): 2.1 to 8.0 min each on 16 vCPUs, summing to 16 min.", "r²SCAN+rVV10 single point with band energies (24 atoms, 150 k-points, bands at 238 k-points, spin-polarised): 19 min on 16 vCPUs (Intel Xeon).", "r²SCAN+rVV10 single point with band energies (24 atoms, 150 k-points, bands at 238 k-points, spin-polarised): 40 min on 32 vCPUs (Intel Xeon).", "Together these used 155 vCPU-hours."]}}